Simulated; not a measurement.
{"formula": "GaCl2", "space_group": "Pnna", "property": "lattice thermal conductivity", "of": {"temperature_K": 300}, "method": {"name": "the phonons' Boltzmann equation with three-phonon, four-phonon and isotope scattering, and wave-like tunnelling between branches, on forces from r²SCAN+rVV10", "program": "The DFT code, phono3py 4.13 and FourPhonon 1.3, with our own scripts for the force constants", "known_error": "In our tests near 300 K, some in PBEsol, crystals that were too anharmonic for this method or had imaginary modes came out at 0.3 to 4 times the measured value."}, "notes": ["An element's sites are numbered in the order in which the structure lists them.", "Wavevectors q are in the reciprocal axes of the conventional cell.", "The remaining notes are on the crystal's structure and ground state.", "A real form can lie above another if it is made at high pressure or temperature. DFT can also misrank two forms, as r²SCAN puts rutile above anatase, and hcp Co above bcc.", "The gap of a halide in r²SCAN+rVV10 is typically 25 to 35% too narrow, by our tests."], "caution": "Some of these results are doubtful; see the notes after them.", "values": {"conductivity_W_per_m_K": null}, "structure": {"cell": {"a": 7.139, "b": 9.377, "c": 9.414}, "sites": [["Ga", "4c", 0.25, 0, 0.1818], ["Ga", "4d", 0.6697, 0.25, 0.25], ["Cl", "8e", 0.0066, 0.046, 0.3155], ["Cl", "8e", 0.1643, 0.6814, 0.4489]], "relaxed_in": "r²SCAN+rVV10", "starting_structure": "a measured one from the Crystallography Open Database"}, "ground_state": {"method": "r²SCAN+rVV10", "program": "dft", "energy_above_hull_meV_per_atom": 30, "magnetic_order": "none"}, "notes_on_the_results": {"notes": ["The conductivity isn't settled, since at 300 K the calculated widths of its phonons are on average 15.2% of their frequencies, counting none as over 100%, and we trust this perturbation theory only up to 8%. Without four-phonon scattering, whose calculated rates are unsure once they are so high, the mean width would be 7.9%. The fitted force constants give no imaginary phonon.", "The solution itself came to 0.32 W/(m K), as a mean over directions. That and the figures below may be far off, and count as no values. In our tests, crystals that were too anharmonic mostly came out at 0.4 to 0.9 times their measured conductivities, but CuI at 4 times. The force constants were fitted to the forces in 58 randomly displaced supercells, with Born charges found by perturbation theory with r²SCAN.", "By direction, the solution came to 0.34 W/(m K) along a, 0.35 along b and 0.27 along c.", "The heat capacity is 1.48 MJ/(m³ K). In displacements as large as classical thermal motion's, the cubic forces are 21% of the harmonic ones. The strongest bonds set that figure, which says little of a loosely held atom. Over all the modes, most of which carry little heat, the phonons' widths are on average 15.2% of their frequencies, and would be 7.9% without four-phonon scattering. Four-phonon collisions make 35% of the scattering of those that carry the heat.", "Half of the heat is carried by phonons below 24 cm⁻¹, and nine tenths below 115, in a spectrum that reaches 393 and whose widest gap runs from 172 to 335. Half is carried by free paths of over 2.2 nm, in modes that hold 1.0% of the heat capacity. Half is carried by phonons that are faster than 1.3 km/s, and half by those that live longer than 1.5 ps. These medians follow whichever modes still carry the heat, so more scattering can raise them.", "By frequency, in steps of 20 cm⁻¹ from zero, the shares of the heat are 40, 31, 8, 7, 3, 1, 1, 3 and 1%, with 5% above 180. By branch, counted from the lowest at each wavevector, the first 6 carry 22, 25, 14, 7, 2 and 1%, and the other 66 together 30%.", "These are the 8 modes with the largest shares of the heat on this mesh of 343 wavevectors, each with its number of equivalent wavevectors, its frequency, speed and lifetime, and their joint share: branch 3 at q = (0, 1/7, 0), ×2, 14 cm⁻¹, 2.7 km/s, 7.0 ps, 3.1%; branch 2 at q = (1/7, 1/7, 1/7), ×8, 16 cm⁻¹, 1.9 km/s, 3.9 ps, 3.1%; branch 2 at q = (1/7, 0, 1/7), ×4, 14 cm⁻¹, 2.0 km/s, 4.0 ps, 2.2%; branch 2 at q = (0, 1/7, 0), ×2, 9 cm⁻¹, 1.8 km/s, 10 ps, 2.0%; branch 2 at q = (1/7, 1/7, 0), ×4, 14 cm⁻¹, 1.6 km/s, 5.8 ps, 1.9%; branch 3 at q = (0, 0, 1/7), ×2, 15 cm⁻¹, 2.9 km/s, 3.8 ps, 1.8%; branch 3 at q = (0, 1/7, 1/7), ×4, 18 cm⁻¹, 2.4 km/s, 3.0 ps, 1.8%; branch 2 at q = (0, 1/7, 1/7), ×4, 12 cm⁻¹, 1.7 km/s, 6.1 ps, 1.8%. The modes nearest Γ also stand for the longer waves that the mesh misses, so their shares, and those of the lowest frequencies, depend on the mesh. The four-phonon rates are sampled at random, so the lifetime and share of a mode that is scattered mostly that way can be far off.", "It would be 20% higher without four-phonon scattering, the same with one isotope of each element, and the same by relaxation times. Tunnelling between modes gives 68% of it, or 0.22 W/(m K), which is left out of the shares of the heat above. Our own correction for the longest sound waves, which phono3py's mesh samples poorly, gives 4% of the conductivity. In grains of 100 nm, whose walls scatter every phonon, it is 0.31 W/(m K), or 97% as much. That includes 0.22 W/(m K) of tunnelling, which was calculated again with the walls' scattering added to the modes' widths. Of the heat in those grains, tunnelling aside, half is carried below 25 cm⁻¹ and nine tenths below 131, and the lowest three branches carry 59%. With tunnelling, the conductivity within such a grain is 0.34 W/(m K) along a, 0.34 along b and 0.26 along c. Tunnelling isn't calculated again for the mean values without four-phonon scattering and with one isotope of each element, but is held at 0.22 W/(m K).", "By the fitted force constants, the lowest optical mode at Γ is 21 cm⁻¹, moving the atoms mostly along b, with 55% of its kinetic energy on Ga (36% on Ga2 and 19% on Ga1) and 45% on Cl (25% on Cl2 and 20% on Cl1); and the lowest mode of the waves that double the cell, at q = (0, 0, 1/2), is 15 cm⁻¹, moving the atoms mostly along b, with 52% of its kinetic energy on Ga (29% on Ga2 and 24% on Ga1) and 48% on Cl (26% on Cl2 and 22% on Cl1). Under 40 cm⁻¹ the fit can be off by tens of cm⁻¹, and can hide a weak instability. A mode can be low because its atoms are heavy, so these shares needn't show which atom is held most loosely.", "At 300 K its phonons are strongly damped. Heat then also shifts their frequencies, which is left out, and can change the value by a third or more.", "A separate calculation of its harmonic spectrum, by frozen waves, found no imaginary mode at its own wavevectors.", "The remaining notes are on the crystal's structure and ground state.", "Its volume ends 6% smaller than in the measured structure from which it began, which is beyond the usual error.", "The crystal lies 30 meV per atom above another structure of this formula, one built by analogy with a form of GaBrCl, in space group C2/m."]}, "run_times": {"this_property": ["Drawing of randomly displaced supercells: 2 s on 4 vCPUs (AMD EPYC).", "r²SCAN+rVV10 single point, 60 runs: from 6 s (72 atoms, 2 k-points) to 44 s (120 atoms, 4 k-points) on 16 vCPUs (AMD EPYC), summing to 15 min.", "r²SCAN+rVV10 single point, 2 runs (72 atoms, 1 k-point): 15 to 17 s each on 4 vCPUs (AMD EPYC).", "r²SCAN DFPT permittivity and Born charges with their ground state (24 atoms, 16 k-points, further k-points of its own for the field's response): 28 s on 16 vCPUs (AMD EPYC).", "phono3py and FourPhonon, phonon Boltzmann transport with three-phonon scattering and randomly sampled four-phonon processes, after a fit of force constants to given forces (24 atoms, 343 three-phonon q-points): 4.8 min on 16 vCPUs (Intel Xeon).", "Together these used 5.4 vCPU-hours."]}}